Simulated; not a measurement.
{"formula": "Rh2MnSi", "space_group": "Fm-3m", "property": "magnetic ground state among collinear orders", "method": {"name": "r²SCAN", "program": "dft", "known_error": "On metals of V to Ni other than oxides and halides in our tests, it told rightly whether a magnet has a net moment or is an antiferromagnet in 82 of 96, made strong magnets' net moments 14% too large on average, and gave moments to 13 of 22 that have no magnetic order. Its competing phases and elements may have used any of our builds. Put on one zero, their energies agreed within 0.13 meV per atom in nine of ten, but about one magnetic run in fifty ended in another state."}, "notes": ["The moments are spins alone, and a site's is that within a sphere whose radius is about 0.4 of its atom's shortest bond.", "The polarisation is averaged over about 0.1 eV.", "Moments that are too large can reverse the polarisation's sign, as they do in iron.", "In our tests r²SCAN made most magnetic metals' net moments too large, a few by over half. A weak moment can be several times too large, and even a large one may not be real."], "caution": "Some of these results are doubtful; see the notes after them.", "values": {"magnetic_order": "ferromagnetic", "kind_of_order_is_decided_in_this_method": true, "net_moment_μB_per_formula_unit": 5.0, "magnetisation_T": 1.11, "site_moments_μB": {"Rh": 0.56, "Mn": 3.82}, "spin_polarisation_at_fermi_level_percent": 85, "list_of_orders": [{"order": "parallel spins", "energy_meV_per_magnetic_atom": 0}, {"order": "spins opposed in 1/4 of the Mn–Mn pairs at 4.21 Å and half at 5.95 Å", "energy_meV_per_magnetic_atom": 102}, {"order": "spins opposed in 2/3 of the Mn–Mn pairs at 4.21 Å and 1/3 at 5.95 Å", "energy_meV_per_magnetic_atom": 143}, {"order": "spins opposed in 2/3 of the Mn–Mn pairs at 4.21 Å and none at 5.95 Å", "energy_meV_per_magnetic_atom": 153}]}, "structure": {"cell": {"a": 5.948}, "sites": [["Rh", "8c", 0.25, 0.25, 0.25], ["Mn", "4a", 0, 0, 0], ["Si", "4b", 0.5, 0.5, 0.5]], "relaxed_in": "r²SCAN", "starting_structure": "a calculated one from the Open Quantum Materials Database"}, "ground_state": {"method": "r²SCAN", "program": "dft", "energy_above_hull_meV_per_atom": 0}, "notes_on_the_results": {"notes": ["By their coarse meshes of k-points, the list's energies can be several meV off.", "This is the lowest state found from six collinear starts. The list's distances and energies, per Mn, are from rougher runs with fewer k-points, on the structure relaxed from parallel spins. With the two compared states relaxed and with the full k-points, the best other state (spins opposed in 2/3 of the pairs at 4.21 Å and none at 5.95 Å) lies 96 meV per Mn higher. The list leaves out further states, from +155 up.", "The best other state, which lay at +153 meV per Mn in the rougher runs, has relaxed into a structure that differs from the ground state's by a strain of up to 7.5%. A start with parallel spins that is relaxed from there reaches no clearly lower form."]}}